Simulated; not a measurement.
{"formula": "Sc2O3", "space_group": "Ia-3", "property": "relaxed structure and ground state", "method": {"name": "vdW-DF-cx", "program": "VASP 6.6.1", "in_general": "The crystal is relaxed with density functional theory in VASP, a plane-wave PAW code, using vdW-DF-cx, a nonlocal van der Waals functional, with spin. DFT starts from a learned potential's guess (PET-MAD or PET-OMat) where that lies near the starting structure, and from the starting structure too where the guess goes far. A few collinear magnetic orders are tried wherever a moment survives, and the relaxation keeps the starting symmetry unless such an order lowers it. All this is at 0 K, for perfectly ordered crystals, without zero-point energy, spin–orbit coupling or a Hubbard U. VASP gives the energies, forces and stresses, and our own optimiser moves the atoms and the cell, with the stress corrected for the finite cutoff."}, "values": {"volume_Å3_per_atom": 11.8, "density_g_per_cm3": 3.88, "formation_energy_eV_per_atom": -3.713, "band_gap_eV": 3.89, "least_direct_gap_eV": 3.89, "magnetic_order": "none"}, "structure": {"cell": {"a": 9.809}, "sites": [["Sc", "8a", 0, 0, 0], ["Sc", "24d", 0.2863, 0, 0.25], ["O", "48e", 0.0953, 0.1417, 0.631]], "relaxed_in": "vdW-DF-cx", "starting_structure": "a measured one from the Crystallography Open Database", "before_relaxation": {"space_group": "Ia-3", "cell": {"a": 9.835}, "sites": [["Sc", "8a", 0, 0, 0], ["Sc", "24d", 0.2849, 0, 0.25], ["O", "48e", 0.0954, 0.1412, 0.6313]]}}, "measured": ["Measured at an unlisted temperature: a = 9.835 Å (Crystal Growth & Design, 2010; COD 4501808). The relaxed volume is 0.8% smaller. In the measured cell, the relaxed fractional coordinates put every atom within 0.02 Å of its measured place."], "notes_on_the_results": {"notes": ["Relaxed Sc₂O₃: space group Ia-3, 40 atoms in the primitive cell, 11.80 Å³ per atom, 3.88 g/cm³", "Neighbours: Sc1 has 6 O at 2.11 Å [ScO₆ octahedron, angles 81 to 99°]. Sc2 has 6 O (2 at 2.08, 2 at 2.11 and 2 at 2.15 Å). O has 4 Sc (1 at 2.08, 2 at 2.11 and 1 at 2.15 Å). The shortest Sc–Sc distance is 3.23 Å.", "Formation energy: −3.713 eV per atom, from hcp Sc (space group P6_3/mmc) and O₂ molecules.", "Magnetism: no moments survive from a start with parallel spins.", "Band gap (vdW-DF-cx): 3.89 eV, direct, at Γ."]}, "run_times": {"this_calculation": ["The learned potential PET-MAD, first guess at the structure, which DFT may not use (40 atoms): 12 s on 4 vCPUs (AMD EPYC).", "VASP, vdW-DF-cx single point, 2 runs (40 atoms): 3.2 min (3×3×3 k-mesh, spin-polarised, light settings) and 4.1 min (4×4×4 k-mesh) on 32 vCPUs (AMD EPYC).", "The learned potential PET-OMat, finite-difference Hessian to precondition DFT's relaxation (40 atoms): 12 s on 4 vCPUs (AMD EPYC).", "VASP, vdW-DF-cx relaxation (40 atoms, 3×3×3 k-mesh, 3 steps): 5.6 min on 32 vCPUs (AMD EPYC).", "VASP, vdW-DF-cx single point with band energies (40 atoms, 3×3×3 k-mesh, bands at 27 k-points): 9.8 min on 32 vCPUs (AMD EPYC).", "Together these used 12 vCPU-hours."]}}